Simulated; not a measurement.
{"formula": "Cd2(SO4)(OH)2", "space_group": "C2/c", "property": "infrared spectrum", "method": {"name": "r²SCAN, from the harmonic vibrations at Γ and the Born charges", "program": "dft", "known_error": "In our tests of r²SCAN on 200 measured infrared and Raman lines of 41 crystals, half of the frequencies were within 1.6% and nine in ten within 7%, soft ones worst, but no intensity was compared with a measurement."}, "notes": ["By symmetry, the optical modes are 16Ag + 17Bg, seen in Raman spectra alone; and 15Au + 15Bu, seen in infrared spectra alone.", "Only a few kinds of bond are examined in naming a mode's motion, so it may also stretch others.", "The lines are at their harmonic, transverse frequencies. Stability away from Γ wasn't calculated. Intensities are areas, averaged over directions and for a mole of the formula as it's written. A relative one has the largest as 100, and is null where symmetry forbids the line. Brackets give the direction of the field that is absorbed. Only the main shares of the kinetic energy are given.", "Harmonic stretches of bonds to H lie several per cent above the real ones.", "The remaining notes are on the crystal's structure and ground state.", "The gap in r²SCAN is typically 20 to 30% too narrow, by our tests."], "caution": "Some of these results are doubtful; see the notes after them.", "values": {"infrared_active_lines": 30, "strongest_line_cm-1": 3653, "its_intensity_km_per_mol": 1113, "total_intensity_km_per_mol": 6264, "highest_polar_longitudinal_frequency_cm-1": 3674, "lines": [{"frequency_cm-1": 62, "symmetry": "Bg", "relative_intensity": null, "raman_active": true, "kinetic_energy": "Cd 80%"}, {"frequency_cm-1": 62, "symmetry": "Ag", "relative_intensity": null, "raman_active": true, "kinetic_energy": "Cd 86%"}, {"frequency_cm-1": 70, "symmetry": "Ag", "relative_intensity": null, "raman_active": true, "kinetic_energy": "Cd 85%"}, {"frequency_cm-1": 73, "symmetry": "Au (∥ b)", "relative_intensity": 0, "raman_active": false, "kinetic_energy": "Cd 90%"}, {"frequency_cm-1": 89, "symmetry": "Bg", "relative_intensity": null, "raman_active": true, "kinetic_energy": "O 81%", "motion": "turns SO₄ groups"}, {"frequency_cm-1": 90, "symmetry": "Bu (⊥ b)", "relative_intensity": 4, "raman_active": false, "kinetic_energy": "O 75%"}, {"frequency_cm-1": 98, "symmetry": "Au (∥ b)", "relative_intensity": 7, "raman_active": false, "kinetic_energy": "O 57%, Cd 28%, S 16%"}, {"frequency_cm-1": 102, "symmetry": "Ag", "relative_intensity": null, "raman_active": true, "kinetic_energy": "O 50%, Cd 34%, S 16%"}, {"frequency_cm-1": 105, "symmetry": "Bg", "relative_intensity": null, "raman_active": true, "kinetic_energy": "Cd 82%"}, {"frequency_cm-1": 114, "symmetry": "Bg", "relative_intensity": null, "raman_active": true, "kinetic_energy": "O 81%", "motion": "turns SO₄ groups"}, {"frequency_cm-1": 116, "symmetry": "Bu (⊥ b)", "relative_intensity": 0, "raman_active": false, "kinetic_energy": "O 76%, Cd 23%", "motion": "turns SO₄ groups"}, {"frequency_cm-1": 123, "symmetry": "Ag", "relative_intensity": null, "raman_active": true, "kinetic_energy": "Cd 70%, O 24%"}, {"frequency_cm-1": 130, "symmetry": "Au (∥ b)", "relative_intensity": 0, "raman_active": false, "kinetic_energy": "Cd 93%"}, {"frequency_cm-1": 133, "symmetry": "Bu (⊥ b)", "relative_intensity": 4, "raman_active": false, "kinetic_energy": "Cd 66%, O 34%"}, {"frequency_cm-1": 145, "symmetry": "Bg", "relative_intensity": null, "raman_active": true, "kinetic_energy": "O 74%, S 16%", "motion": "shifts SO₄ groups"}, {"frequency_cm-1": 165, "symmetry": "Bu (⊥ b)", "relative_intensity": 14, "raman_active": false, "kinetic_energy": "O 63%, Cd 21%, S 16%", "motion": "stretches Cd–O"}, {"frequency_cm-1": 170, "symmetry": "Bg", "relative_intensity": null, "raman_active": true, "kinetic_energy": "Cd 74%, O 22%"}, {"frequency_cm-1": 204, "symmetry": "Bu (⊥ b)", "relative_intensity": 17, "raman_active": false, "kinetic_energy": "O 61%, Cd 25%", "motion": "stretches Cd–O"}, {"frequency_cm-1": 219, "symmetry": "Ag", "relative_intensity": null, "raman_active": true, "kinetic_energy": "O 89%", "motion": "turns SO₄ groups"}, {"frequency_cm-1": 223, "symmetry": "Au (∥ b)", "relative_intensity": 5, "raman_active": false, "kinetic_energy": "O 88%", "motion": "turns SO₄ groups"}, {"frequency_cm-1": 226, "symmetry": "Bg", "relative_intensity": null, "raman_active": true, "kinetic_energy": "O 77%", "motion": "stretches Cd–O"}, {"frequency_cm-1": 274, "symmetry": "Ag", "relative_intensity": null, "raman_active": true, "kinetic_energy": "O 91%", "motion": "shifts OH groups"}, {"frequency_cm-1": 306, "symmetry": "Bu (⊥ b)", "relative_intensity": 8, "raman_active": false, "kinetic_energy": "O 78%", "motion": "shifts OH groups"}, {"frequency_cm-1": 310, "symmetry": "Au (∥ b)", "relative_intensity": 0, "raman_active": false, "kinetic_energy": "O 95%", "motion": "shifts OH groups"}, {"frequency_cm-1": 314, "symmetry": "Bg", "relative_intensity": null, "raman_active": true, "kinetic_energy": "O 80%", "motion": "shifts OH groups"}, {"frequency_cm-1": 327, "symmetry": "Ag", "relative_intensity": null, "raman_active": true, "kinetic_energy": "O 90%", "motion": "shifts OH groups"}, {"frequency_cm-1": 344, "symmetry": "Au (∥ b)", "relative_intensity": 0, "raman_active": false, "kinetic_energy": "O 89%", "motion": "shifts OH groups"}, {"frequency_cm-1": 353, "symmetry": "Bu (⊥ b)", "relative_intensity": 5, "raman_active": false, "kinetic_energy": "O 79%", "motion": "shifts OH groups"}, {"frequency_cm-1": 359, "symmetry": "Bg", "relative_intensity": null, "raman_active": true, "kinetic_energy": "O 77%", "motion": "shifts OH groups"}, {"frequency_cm-1": 405, "symmetry": "Bu (⊥ b)", "relative_intensity": 0, "raman_active": false, "kinetic_energy": "O 94%", "motion": "shifts OH groups"}, {"frequency_cm-1": 418, "symmetry": "Ag", "relative_intensity": null, "raman_active": true, "kinetic_energy": "O 99%", "motion": "bends SO₄ groups"}, {"frequency_cm-1": 419, "symmetry": "Au (∥ b)", "relative_intensity": 17, "raman_active": false, "kinetic_energy": "O 89%", "motion": "shifts OH groups"}, {"frequency_cm-1": 423, "symmetry": "Au (∥ b)", "relative_intensity": 8, "raman_active": false, "kinetic_energy": "O 95%", "motion": "bends SO₄ groups"}, {"frequency_cm-1": 434, "symmetry": "Bg", "relative_intensity": null, "raman_active": true, "kinetic_energy": "O 95%", "motion": "shifts OH groups"}, {"frequency_cm-1": 454, "symmetry": "Ag", "relative_intensity": null, "raman_active": true, "kinetic_energy": "O 88%", "motion": "shifts OH groups"}, {"frequency_cm-1": 481, "symmetry": "Ag", "relative_intensity": null, "raman_active": true, "kinetic_energy": "O 98%", "motion": "bends SO₄ groups"}, {"frequency_cm-1": 494, "symmetry": "Au (∥ b)", "relative_intensity": 0, "raman_active": false, "kinetic_energy": "O 98%", "motion": "bends SO₄ groups"}, {"frequency_cm-1": 587, "symmetry": "Au (∥ b)", "relative_intensity": 9, "raman_active": false, "kinetic_energy": "O 74%, S 24%", "motion": "bends SO₄ groups"}, {"frequency_cm-1": 595, "symmetry": "Ag", "relative_intensity": null, "raman_active": true, "kinetic_energy": "O 76%, S 23%", "motion": "bends SO₄ groups"}, {"frequency_cm-1": 598, "symmetry": "Bu (⊥ b)", "relative_intensity": 17, "raman_active": false, "kinetic_energy": "O 74%, S 22%", "motion": "bends SO₄ groups"}, {"frequency_cm-1": 602, "symmetry": "Bg", "relative_intensity": null, "raman_active": true, "kinetic_energy": "O 74%, S 22%", "motion": "bends SO₄ groups"}, {"frequency_cm-1": 610, "symmetry": "Bu (⊥ b)", "relative_intensity": 26, "raman_active": false, "kinetic_energy": "O 63%, S 21%, H 15%", "motion": "bends SO₄ groups"}, {"frequency_cm-1": 615, "symmetry": "Bg", "relative_intensity": null, "raman_active": true, "kinetic_energy": "O 64%, S 20%, H 15%", "motion": "bends SO₄ groups"}, {"frequency_cm-1": 698, "symmetry": "Bu (⊥ b)", "relative_intensity": 34, "raman_active": false, "kinetic_energy": "H 69%, O 29%", "motion": "turns OH groups"}, {"frequency_cm-1": 705, "symmetry": "Bg", "relative_intensity": null, "raman_active": true, "kinetic_energy": "H 67%, O 31%", "motion": "turns OH groups"}, {"frequency_cm-1": 770, "symmetry": "Ag", "relative_intensity": null, "raman_active": true, "kinetic_energy": "H 90%", "motion": "turns OH groups"}, {"frequency_cm-1": 798, "symmetry": "Au (∥ b)", "relative_intensity": 14, "raman_active": false, "kinetic_energy": "H 90%", "motion": "turns OH groups"}, {"frequency_cm-1": 893, "symmetry": "Bu (⊥ b)", "relative_intensity": 0, "raman_active": false, "kinetic_energy": "H 94%", "motion": "turns OH groups"}, {"frequency_cm-1": 905, "symmetry": "Bg", "relative_intensity": null, "raman_active": true, "kinetic_energy": "H 95%", "motion": "turns OH groups"}, {"frequency_cm-1": 924, "symmetry": "Au (∥ b)", "relative_intensity": 37, "raman_active": false, "kinetic_energy": "H 92%", "motion": "turns OH groups"}, {"frequency_cm-1": 934, "symmetry": "Ag", "relative_intensity": null, "raman_active": true, "kinetic_energy": "H 91%", "motion": "turns OH groups"}, {"frequency_cm-1": 980, "symmetry": "Au (∥ b)", "relative_intensity": 0, "raman_active": false, "kinetic_energy": "O 98%", "motion": "stretches S–O symmetrically"}, {"frequency_cm-1": 981, "symmetry": "Ag", "relative_intensity": null, "raman_active": true, "kinetic_energy": "O 98%", "motion": "stretches S–O symmetrically"}, {"frequency_cm-1": 1049, "symmetry": "Bg", "relative_intensity": null, "raman_active": true, "kinetic_energy": "O 55%, S 45%", "motion": "stretches S–O antisymmetrically"}, {"frequency_cm-1": 1070, "symmetry": "Bu (⊥ b)", "relative_intensity": 98, "raman_active": false, "kinetic_energy": "O 55%, S 45%", "motion": "stretches S–O antisymmetrically"}, {"frequency_cm-1": 1088, "symmetry": "Au (∥ b)", "relative_intensity": 60, "raman_active": false, "kinetic_energy": "O 54%, S 42%", "motion": "stretches S–O antisymmetrically"}, {"frequency_cm-1": 1092, "symmetry": "Ag", "relative_intensity": null, "raman_active": true, "kinetic_energy": "O 55%, S 41%", "motion": "stretches S–O antisymmetrically"}, {"frequency_cm-1": 1123, "symmetry": "Bu (⊥ b)", "relative_intensity": 71, "raman_active": false, "kinetic_energy": "O 54%, S 44%", "motion": "stretches S–O antisymmetrically"}, {"frequency_cm-1": 1136, "symmetry": "Bg", "relative_intensity": null, "raman_active": true, "kinetic_energy": "O 53%, S 44%", "motion": "stretches S–O antisymmetrically"}, {"frequency_cm-1": 3653, "symmetry": "Bu (⊥ b)", "relative_intensity": 100, "raman_active": false, "kinetic_energy": "H 94%", "motion": "stretches O–H"}, {"frequency_cm-1": 3653, "symmetry": "Au (∥ b)", "relative_intensity": 4, "raman_active": false, "kinetic_energy": "H 94%", "motion": "stretches O–H"}, {"frequency_cm-1": 3654, "symmetry": "Bg", "relative_intensity": null, "raman_active": true, "kinetic_energy": "H 94%", "motion": "stretches O–H"}, {"frequency_cm-1": 3654, "symmetry": "Ag", "relative_intensity": null, "raman_active": true, "kinetic_energy": "H 94%", "motion": "stretches O–H"}]}, "structure": {"cell": {"a": 11.602, "b": 7.753, "c": 6.485, "beta": 116.74}, "sites": [["Cd", "8f", 0.2487, 0.0974, 0.1866], ["H", "8f", 0.0904, 0.1398, 0.6931], ["S", "4e", 0, 0.3132, 0.25], ["O", "8f", 0.0417, 0.2056, 0.108], ["O", "8f", 0.1093, 0.4248, 0.4058], ["O", "8f", 0.1816, 0.1335, 0.7995]], "relaxed_in": "r²SCAN", "starting_structure": "a calculated one from the Materials Project"}, "ground_state": {"method": "r²SCAN", "program": "dft", "energy_above_hull_meV_per_atom": 0, "magnetic_order": "none"}, "notes_on_the_results": {"notes": ["The second strongest line, at 1070 cm⁻¹, is 98% as strong as the strongest, so a small error could make them change places.", "The Born charges, as means over directions and each element's atoms, are 2.40 for Cd, 0.46 for H, 3.71 for S and −1.57 for O. A line's dipole needn't follow from the mean Born charges, since their principal values run from 0.26 to 0.80 for H and from −2.78 to −0.91 for O."]}, "run_times": {"this_property": ["r²SCAN DFPT Γ-point phonons, permittivity and Born charges with their ground state (22 atoms, 36 k-points, further k-points of its own for the field's response): 46 s on 16 vCPUs (AMD EPYC)."]}}